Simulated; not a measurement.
{"material": "amorphous Ta₆₀Si₂₀N₂₀", "nominal_atomic_percent": {"N": 20, "Si": 20, "Ta": 60}, "how_its_cells_were_made": "The learned potential PET-MAD-S 1.6 cooled 6 melts of about 100 atoms (starting temperature 4300 to 4400 K) at 94 to 98 K/ps, with its pressure corrected to DFT's, to 45% of their starting temperature, and then to 300 K in a few ps. VASP, in r²SCAN at one k-point, without spin, then relaxed each glass's atoms and volume at 0 K. Springs keep nitrogen atoms from pairing while a cell is hot, so a real melt might lose that nitrogen as gas. So fast a quench leaves more disorder than a real glass has, and the composition may really crystallise or unmix. A quench can leave far fewer Si–N bonds than a sputtered film has.", "cell": "Number 6 of 6. One cell's values scatter about the glass's.", "atoms_in_the_cell": {"N": 20, "Si": 20, "Ta": 60}, "structure": {"method": "A learned potential's quench, relaxed in r²SCAN by VASP.", "cubic_cell_side_angstrom": 11.485, "positions_angstrom": {"N": [[2.01, 8.54, 7.4], [7.47, 10.57, 7.47], [9.69, 5.95, 3.16], [1.87, 5.31, 1.06], [8.69, 2.98, 3.87], [9.13, 4.97, 9.37], [4.21, 3.7, 0.81], [3.99, 6.61, 3.84], [11.43, 3.37, 9.15], [0.61, 6.36, 4.43], [6.42, 5.45, 6.72], [4.21, 7.07, 7.44], [1.92, 0.92, 11.44], [4.25, 6.38, 0.25], [10.62, 5.48, 0.71], [6.97, 0.05, 9.93], [7.11, 6.31, 0.77], [11.3, 9.25, 4.07], [7.54, 2.69, 8.36], [5.55, 9.65, 1.96]], "Si": [[10.11, 9.51, 1.21], [10.18, 2.28, 0.27], [8.85, 3.38, 5.72], [3.0, 9.57, 4.14], [0.56, 3.58, 3.39], [1.09, 8.47, 1.6], [7.42, 0.67, 1.72], [10.66, 7.17, 6.77], [7.62, 3.0, 0.52], [5.53, 0.96, 5.91], [3.64, 4.1, 6.38], [6.64, 7.14, 9.8], [4.68, 9.19, 9.72], [1.59, 6.24, 9.76], [9.94, 9.45, 10.01], [1.55, 1.09, 7.49], [2.98, 1.11, 3.06], [4.65, 4.0, 9.08], [0.2, 0.33, 5.75], [7.72, 8.08, 4.88]], "Ta": [[0.76, 1.58, 9.83], [6.21, 7.46, 7.27], [2.49, 8.47, 10.8], [6.38, 3.32, 6.64], [8.28, 8.09, 0.16], [3.13, 2.78, 10.88], [5.57, 5.62, 4.82], [6.94, 3.76, 3.16], [3.88, 1.77, 8.01], [9.79, 4.02, 2.31], [5.25, 11.28, 3.33], [0.91, 1.78, 1.51], [0.71, 9.37, 5.97], [5.58, 7.92, 0.66], [9.02, 7.13, 8.9], [7.58, 1.12, 4.25], [9.91, 0.39, 2.02], [3.12, 0.11, 5.68], [9.32, 2.85, 9.38], [3.54, 0.08, 10.59], [3.17, 6.79, 1.91], [9.08, 9.23, 6.99], [0.33, 8.36, 8.65], [4.61, 2.76, 4.37], [3.36, 9.8, 1.64], [5.7, 4.81, 0.03], [0.6, 4.27, 11.33], [11.03, 5.3, 8.43], [10.24, 7.55, 4.31], [5.3, 2.11, 1.5], [0.67, 10.51, 11.31], [11.19, 4.84, 5.59], [7.11, 4.9, 8.68], [8.73, 5.3, 11.33], [6.21, 1.98, 9.87], [5.9, 10.77, 0.17], [10.8, 11.25, 8.29], [0.86, 10.81, 3.27], [10.97, 2.51, 7.12], [8.87, 0.28, 10.72], [7.68, 9.57, 2.59], [2.29, 6.48, 7.23], [5.22, 8.24, 3.59], [3.84, 8.87, 6.4], [11.02, 7.34, 11.29], [2.41, 10.36, 8.42], [4.24, 6.46, 9.55], [8.26, 0.99, 7.13], [1.92, 3.82, 8.32], [5.45, 11.08, 8.22], [0.41, 5.96, 2.42], [6.63, 10.18, 5.61], [8.44, 5.89, 6.17], [1.79, 2.51, 5.32], [7.44, 9.58, 9.33], [7.7, 6.47, 2.8], [2.48, 5.44, 4.48], [2.76, 3.8, 2.19], [9.64, 10.49, 4.56], [10.4, 1.87, 4.24]]}}, "density": {"method": "The volume that VASP's r²SCAN gave after the learned potential's quench.", "known_error": "Against 31 measured amorphous metals it was 3% high on average, and its root-mean-square error in a change was 9%.", "g_per_cm3": 12.8}, "resistivity": {"method": "Calculated by the Kubo–Greenwood formula, in r²SCAN without spin, by our plane-wave PAW DFT code, at 500 eV on a shifted 3×3×3 mesh. The formula's delta function is broadened to a half-width of 0.1 eV at 1/e of its height. The conductivity is averaged over the axes. The structure is VASP's relaxed one, with no thermal motion, so the temperature enters only by the Fermi function. Spin–orbit coupling, localisation beyond the cell, and a real sample's impurities, voids and surfaces are left out.", "known_error": "It narrowly missed our bar on 93 measured amorphous metals with under 40% of Mn, Fe and Co. It was about 10% low on average, and the root-mean-square error of the logarithm was 26% (32% among films), against 53% for one constant. By a split made afterwards, the 71 that are based on transition metals give 21% against 28%, with 83% of clearly different pairs in the right order, where our bar is 85%. All ten that measure over 300 µΩ cm came out at 0.4 to 0.7 of that. Only one of the 93 held nitrogen, and none was a boride or phosphide of an early transition metal.", "cautions": ["Some of these results are doubtful; see the notes after them."], "at_300_k_microohm_cm": 239.0, "at_other_broadenings_microohm_cm": {"0.05 eV": 263.0, "0.2 eV": 219.0, "0.4 eV": 202.0}, "notes_on_the_results": {"cautions": ["In this cell, the program found no broadening at which the conductivity is level at 300 K.", "The ten checked alloys that were calculated at over 200 µΩ cm came out at 0.5 to 1.4 of their measured values, and mostly too low."]}}, "density_of_states": {"method": "Our sums over the same levels, in r²SCAN without spin, by our plane-wave PAW DFT code, each broadened by exp(−x²/s²) with s = 0.15 eV, and counting both spins.", "known_error": "It wasn't checked against measurements. A measured Sommerfeld coefficient is larger than the bare one, by the electrons' coupling to vibrations and spins.", "at_the_fermi_level_per_ev_and_atom": 0.42}, "run_times": ["r²SCAN ground state and Kubo–Greenwood sums in our DFT code (100 atoms): 197 s on 16 vCPUs (AMD EPYC)."]}